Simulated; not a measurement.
{"formula": "Sb2S3", "space_group": "Pnma", "property": "a dopant's or impurity's charge states, levels and formation energy", "of": {"defect": "I on S's site", "site": ["S", "4c", 0.2047, 0.25, 0.3092]}, "series": ["Guests on S's site in Sb2S3 (Pnma)", "I on S's site in different crystals"], "results": {"r²SCAN+rVV10": {"method": {"name": "r²SCAN+rVV10 supercell at one k-point, searched from several starting structures in PBEsol, corrected for its size, and set against HSE06's band edges, with the energies of the states that are stable or nearly so from a larger supercell of 120 atoms at four k-points", "program": "VASP 6.6.1 for the supercells and the alignment of the band edges, and our DFT code for the host's permittivities, gap in HSE06 and competing phases, with our own scripts for the search, the relaxations and the size correction", "known_error": "As it's run here, 16 levels of single donors were 0.12 eV from measured ones on average, or 39% of their mean depth. It gave no value for 4 more, which may be the harder ones. The tests of the method as it's run here weren't blind: the calculation, and our rules for which values count, were refined after results on those cases had been seen, though nothing was fitted to them. With earlier builds and no larger supercell, a blind test missed our pass mark on 20 donors, whose depths were 0.15 eV from measured ones on average (75% of the mean depth). Formation energies were checked only for 8 interstitial 3d metals in Si, and were 0.43 eV (16%) from measured ones on average, and mostly too low.", "formation_energies": "They are VASP's, all raised by 0.01 eV, which is our DFT code's difference from it on single points at a charge of +1, each with its own elements. That is because VASP's PAW files here are lighter."}, "values": {"host_band_gap_in_HSE06_eV": 1.83, "stable_charges": [1, -1], "transition_levels": [{"charges": "+1/-1", "above_valence_band_eV": 1.37, "below_conduction_band_eV": 0.46}], "formation_energy_with_fermi_level_at_valence_band_top_eV": {"+1": -0.07, "-1": 2.67}, "formation_energy_with_fermi_level_in_mid_gap_eV": 0.84, "growth_for_these_energies": {"favours_the_defect": "most", "chemical_potentials_from_elements_at_0_K_eV": {"I": -1.06, "S": -0.53}, "in_equilibrium_with": ["I₂ gas at 1000 K and 1 bar", "elemental Sb"]}}, "bader_charges": {"method": "Bader's partition of r²SCAN+rVV10's density in our DFT code, on VASP's structures and spins, in units of e. They are usually much smaller than formal charges.", "by_the_cell's_charge": {"+1": {"guest": -0.34, "atom_that_it_replaces": -0.83, "nearest_neighbours": [{"element": "Sb", "count": 4, "mean_charge": 1.26, "in_the_perfect_crystal": 1.28}, {"element": "S", "count": 5, "mean_charge": -0.86, "in_the_perfect_crystal": -0.87}]}, "−1": {"guest": -0.39, "atom_that_it_replaces": -0.83, "nearest_neighbours": [{"element": "Sb", "count": 4, "mean_charge": 1.12, "in_the_perfect_crystal": 1.28}, {"element": "S", "count": 5, "mean_charge": -0.88, "in_the_perfect_crystal": -0.87}]}}}, "second_code": {"method": "Our DFT code repeated the stable states in r²SCAN+rVV10 as single points on VASP's structures and spins, with its own PAW files and its own energies of the elements. It then searched each for a lower electronic state, with the spin free and the atoms held. The structures, the band edges, any change in a larger supercell and any hydrogen-like estimate are taken from the first calculation, so those aren't checked.", "levels_above_valence_band": {"(+1/−1)": {"VASP_eV": 1.37, "dft_eV": 1.38, "difference_as_percent_of_the_gap": 0.8}}, "formation_energy_from_the_elements_in_mid_gap": {"VASP_eV": 0.3, "dft_eV": 0.31, "difference_as_percent": 2.0}, "search_by_charge": {"+1": "It found no state more than 0.05 eV lower.", "−1": "It found no state more than 0.05 eV lower."}}}, "HSE06": {"method": {"name": "HSE06 supercell at one k-point, with the atoms relaxed from where r²SCAN+rVV10 left them after a search in PBEsol, and also from where the other hybrid did, and corrected for its size, with r²SCAN+rVV10's changes of energy in a larger supercell of 120 atoms at four k-points", "program": "Our DFT code, after the semilocal runs in VASP 6.6.1, with our own scripts for the search, the relaxations and the size correction", "known_error": "As it's run here, 19 levels of single donors were 0.10 eV from measured ones on average, or 32% of their mean depth. It gave no value for 1 more, which may be the harder ones. The tests of the method as it's run here weren't blind: the calculation, and our rules for which values count, were refined after results on those cases had been seen, though nothing was fitted to them. With an earlier build of VASP, no larger supercell and the atoms held, a blind test missed our pass mark on 20 donors, whose depths were 0.13 eV from measured ones on average (59% of the mean depth)."}, "values": {"host_band_gap_eV": 1.84, "stable_charges": [1, -1], "transition_levels": [{"charges": "+1/-1", "above_valence_band_eV": 1.4, "below_conduction_band_eV": 0.44}]}}, "DD-RSH-CAM": {"method": {"name": "DD-RSH-CAM supercell at one k-point, with the atoms relaxed from where r²SCAN+rVV10 left them after a search in PBEsol, and also from where the other hybrid did, and corrected for its size, with r²SCAN+rVV10's changes of energy in a larger supercell of 120 atoms at four k-points", "program": "Our DFT code, after the semilocal runs in VASP 6.6.1, with our own scripts for the search, the relaxations and the size correction", "known_error": "As it's run here, 20 levels of single donors were 0.15 eV from measured ones on average, or 50% of their mean depth, and mostly too deep. The tests of the method as it's run here weren't blind: the calculation, and our rules for which values count, were refined after results on those cases had been seen, though nothing was fitted to them. With an earlier build of VASP, no larger supercell and the atoms held, a blind test missed our pass mark on 17 donors, whose depths were 0.19 eV from measured ones on average (79% of the mean depth)."}, "values": {"host_band_gap_eV": 1.81, "stable_charges": [1, -1], "transition_levels": [{"charges": "+1/-1", "above_valence_band_eV": 1.4, "below_conduction_band_eV": 0.41}]}}}, "agreement": "The functionals r²SCAN+rVV10, HSE06 and DD-RSH-CAM agree that this defect can turn positive (a donor level) or negative (an acceptor level), and that it is stable at a charge of +1 and −1. A level counts here however deep it is, and needn't dope the crystal. The one level that can be compared is (+1/−1): r²SCAN+rVV10, HSE06 and DD-RSH-CAM put it 75%, 76% and 77% of the way up their gaps, and differ by 2% of the gap. These results aren't independent: the hybrids start from r²SCAN+rVV10's structures and spins, or from each other's, and try no other charge, and r²SCAN+rVV10 takes HSE06's band edges.", "formation_energy_from_the_elements_in_mid_gap": {"about": "The guest comes from its element at 0 K, and any atom that it replaces returns to its own, so no compound limits their chemical potentials. The Fermi level is in the middle of HSE06's gap, and each method has its own lowest charge there. The elements have r²SCAN's structures and magnetic orders in each method, but for weak moments and moves worth under 0.05 eV, and any change that r²SCAN found in a larger supercell is added in each. Unless it's noted otherwise, the r²SCAN and rev-vdW-DF2 values are VASP's, shifted by our DFT code's difference from it on single points in r²SCAN. The HSE06 value comes from the same code and supercells as its levels, with no dispersion forces. The rev-vdW-DF2 value comes from single points in VASP on r²SCAN's structures and spins, at each charge within 0.5 eV of the lowest in r²SCAN. HSE06's and rev-vdW-DF2's formation energies haven't been checked against measurements.", "r²SCAN+rVV10": {"program": "VASP, shifted towards our DFT code", "charge": 1, "energy_eV": 0.31}, "HSE06": {"program": "our DFT code", "charge": 1, "energy_eV": 0.33, "by_charge_with_fermi_level_at_valence_band_top_eV": {"+1": -0.59, "−1": 2.21}}, "rev-vdW-DF2": {"program": "VASP, shifted towards our DFT code", "charge": 1, "energy_eV": 0.29}, "agreement": {"on_the_sign": "they agree", "spread_eV": 0.04, "spread_as_percent_of_the_mean_size": 13}}, "explaining_quantities": {"about": "These are for the first supercell, and the charges that came out stable, except those whose energy is only an estimate. Each functional relaxes from the last one's structure, and stops once it's predicted to gain under 8 meV more (16 in r²SCAN, after its first step), so distances may be a few hundredths of an Å off its own minimum, or still the last one's. One k-point can split bonds that should be equal, by as much as 6% for a soft centre in a narrow gap, and so a splitting of that size doesn't show a real distortion. A guest's move off its site may be false too. Orbitals are Kohn–Sham ones at the supercell's one k-point, which misses the band edges, and count from that functional's own valence-band top with no correction for the cell's charge, so they aren't transition levels. The nearest atoms needn't all be bonded.", "host_band_edges_on_r²SCAN+rVV10's_structure_with_the_mean_potentials_aligned": {"r²SCAN+rVV10": {"valence_band_top_eV": 0.0, "conduction_band_bottom_eV": 1.45}, "HSE06": {"valence_band_top_eV": -0.23, "conduction_band_bottom_eV": 1.6}}, "host_static_permittivity_in_r²SCAN_principal_values": [11.1, 76.5, 126.2], "r²SCAN+rVV10": {"moments_and_shares": "within VASP's atomic spheres", "nearest_atoms_of_the_replaced_atom_Å": {"Sb": [2.53, 2.68, 2.68]}, "by_charge": {"+1": {"nearest_atoms_Å": {"Sb": [3.07, 3.13, 3.14, 3.55], "S": [3.48, 3.57, 3.6, 3.7, 3.71]}, "guest_off_its_site_Å": 0.34, "largest_move_of_a_host_atom_Å": 0.45, "the_cell's_moment_μB": 0, "highest_filled_orbital": {"eV": -0.13, "percent_on_the_guest": 1}, "lowest_empty_orbital": {"eV": 1.65, "percent_on_the_guest": 2}}, "-1": {"nearest_atoms_Å": {"Sb": [3.07, 3.08, 3.54, 3.54], "S": [3.57, 3.6, 3.7, 3.7, 3.74, 3.82]}, "guest_off_its_site_Å": 0.32, "largest_move_of_a_host_atom_Å": 1.07, "the_cell's_moment_μB": 0, "highest_filled_orbital": {"eV": 0.51, "percent_on_the_guest": 3}, "lowest_empty_orbital": {"eV": 1.76, "percent_on_the_guest": 0}}}}, "HSE06": {"moments_and_shares": "Hirshfeld's and Voronoi's, in our DFT code", "nearest_atoms_of_the_replaced_atom_Å": {"Sb": [2.51, 2.67, 2.67]}, "by_charge": {"+1": {"nearest_atoms_Å": {"Sb": [3.02, 3.14, 3.15, 3.57], "S": [3.51, 3.55, 3.59, 3.72, 3.72]}, "guest_off_its_site_Å": 0.36, "largest_move_of_a_host_atom_Å": 0.45, "the_cell's_moment_μB": 0, "highest_filled_orbital": {"eV": -0.18, "percent_on_the_guest": 1}, "lowest_empty_orbital": {"eV": 2.07, "percent_on_the_guest": 1}}, "-1": {"nearest_atoms_Å": {"Sb": [3.07, 3.12, 3.51, 3.56], "S": [3.58, 3.61, 3.67, 3.68, 3.73, 3.83, 3.83]}, "guest_off_its_site_Å": 0.37, "largest_move_of_a_host_atom_Å": 1.06, "the_cell's_moment_μB": 0, "highest_filled_orbital": {"eV": 0.36, "percent_on_the_guest": 3}, "lowest_empty_orbital": {"eV": 2.24, "percent_on_the_guest": 0}}}}, "DD-RSH-CAM": {"moments_and_shares": "Hirshfeld's and Voronoi's, in our DFT code", "nearest_atoms_of_the_replaced_atom_Å": {"Sb": [2.51, 2.67, 2.67]}, "by_charge": {"+1": {"nearest_atoms_Å": {"Sb": [3.03, 3.15, 3.15, 3.57], "S": [3.51, 3.55, 3.59, 3.71, 3.71]}, "guest_off_its_site_Å": 0.37, "largest_move_of_a_host_atom_Å": 0.45, "the_cell's_moment_μB": 0, "highest_filled_orbital": {"eV": -0.19, "percent_on_the_guest": 1}, "lowest_empty_orbital": {"eV": 2.05, "percent_on_the_guest": 1}}, "-1": {"nearest_atoms_Å": {"Sb": [3.08, 3.11, 3.52, 3.57], "S": [3.57, 3.6, 3.68, 3.7, 3.74, 3.83, 3.84, 3.84]}, "guest_off_its_site_Å": 0.36, "largest_move_of_a_host_atom_Å": 1.08, "the_cell's_moment_μB": 0, "highest_filled_orbital": {"eV": 0.48, "percent_on_the_guest": 3}, "lowest_empty_orbital": {"eV": 2.22, "percent_on_the_guest": 0}}}}}, "structure": {"host": {"relaxed_in": "r²SCAN+rVV10", "relaxed_by": "our DFT code", "cell": {"a": 11.467, "b": 3.841, "c": 11.223}, "sites": [["Sb", "4c", 0.029, 0.25, 0.1735], ["Sb", "4c", 0.3524, 0.25, 0.9652], ["S", "4c", 0.0497, 0.25, 0.6223], ["S", "4c", 0.2047, 0.25, 0.3092], ["S", "4c", 0.3759, 0.25, 0.561]], "starting_structure": "a calculated one from the Materials Project"}, "defect_in_r²SCAN+rVV10": {"supercell_vectors_Å": [[0.0, 0.0, -11.223], [0.0, -11.467, 0.0], [-11.522, 0.0, 0.0]], "the_16_nearest_atoms_from_the_guest_by_charge_Å": {"+1": [["Sb", 0.02, -2.54, 1.73], ["Sb", 2.06, -1.02, -2.12], ["Sb", -2.06, -1.02, -2.14], ["S", 0.02, 1.72, -3.03], ["Sb", -0.02, 3.52, -0.39], ["S", -1.93, -1.3, 2.71], ["S", 1.98, -1.3, 2.71], ["S", 1.91, 2.53, 1.92], ["S", -1.91, 2.53, 1.92], ["S", -3.83, -0.32, -0.19], ["S", 3.83, -0.32, -0.18], ["S", 1.91, -3.2, -0.99], ["S", -1.91, -3.2, -1.0], ["Sb", 0.0, 1.42, 3.7], ["S", 0.0, -2.09, -3.76], ["Sb", -3.82, -2.38, 1.31]], "-1": [["Sb", -2.13, -0.87, -2.03], ["Sb", 2.1, -0.92, -2.07], ["Sb", -0.63, -3.0, 1.77], ["Sb", -0.05, 3.51, -0.49], ["S", 0.0, 1.85, -3.05], ["S", -2.02, -1.13, 2.76], ["S", 2.07, -1.1, 2.86], ["S", 1.87, 2.55, 1.93], ["S", -1.95, 2.57, 1.89], ["S", 3.8, -0.26, -0.19], ["S", 1.85, -3.17, -1.13], ["S", -3.84, -0.33, -0.2], ["S", -1.9, -3.16, -1.15], ["Sb", -0.06, 1.46, 3.66], ["S", -0.05, -2.04, -3.94], ["Sb", 3.76, -2.26, 1.57]]}}}, "notes": {"on all the methods": ["Charges from +1 to −1 were calculated, in a supercell of 60 atoms whose images lie 11.2 Å apart. There, at one mean-value k-point, away from Γ, VASP relaxed 52 defect structures with PBEsol, and then, with r²SCAN+rVV10, the best at each charge that the defect held. A relaxation stops, often at its first step in the second functional, once it is predicted to gain under 4 meV more in the first or 8 meV in the second (16 after its first step), and that gain is counted. One that runs out of steps may have up to 50 meV left. The size correction (after Kumagai and Oba) uses a static permittivity of 11 to 126 by axis. Of the structures in PBEsol, 16 began from random distortions on the reported site, at charges of +1 and −1. Where PBEsol left other forms near the best there, the lowest few were relaxed in r²SCAN+rVV10 too. Last, one in PBEsol began from the best structure of a nearby charge. That stage found no clearly lower state that is counted. Each of three sites of S had its own search through the charges. The numbers here are for the site S2, on which the defect costs least in r²SCAN+rVV10, to within 0.05 eV, at a charge of −1.", "The levels on the other sites are only for information, and are from r²SCAN+rVV10's energies in the first supercell, counted from HSE06's valence-band top. On S3 it costs 0.16 eV more in mid-gap, and has (+1/−1) at 1.47 eV. On S1 it costs 0.43 eV more in mid-gap, and has (+1/−1) at 1.26 eV.", "Only the nearest neighbours are listed, so longer bonds may be left out.", "An element's sites are numbered in the order in which the structure lists them.", "Every value leaves out spin–orbit coupling, which in r²SCAN+rVV10 narrows the host's gap by 0.06 eV (4%).", "The host was relaxed with its symmetry kept. On a coarser k-mesh that both codes took, VASP's gap with the supercell's PAW files differs from our DFT code's in HSE06 by −0.042 eV (−2.3%), and in DD-RSH-CAM by −0.082 eV (−4.5%). The conduction-band bottom is set by our DFT code's gap, so depths below it from VASP's cells would change by as much against VASP's own.", "DD-RSH-CAM's share of exact exchange comes from the electronic permittivity in r²SCAN, and wasn't made self-consistent. Fitted to the screening in the random-phase approximation on r²SCAN's bands, its inverse range is 1.24 Å⁻¹.", "The search can still miss a lower structure. In 91 settled defects of a random sample, twelve further random starting structures at each charge that they held lowered the least energy at some Fermi level by over 0.1 eV in 11, in r²SCAN's first supercell. The median of those falls was 0.4 eV (17% of the gap), and the largest 1.9 eV. Counting unstable charges too, 27 of 424 states fell by over 0.1 eV. This record's values include no such further random structures.", "To scale any error here, 0.1 eV is 5.5% of this crystal's gap in HSE06. The tests and other runs of ours that the methods' notes cite mostly used earlier builds of the programs."], "on r²SCAN+rVV10": ["Aligned by the mean electrostatic potential, HSE06's valence-band top lies 0.23 eV below r²SCAN+rVV10's, and its conduction-band bottom 0.15 eV above r²SCAN+rVV10's, whose gap is 1.45 eV with the supercell's settings. Unless it is said below, a deep level stays put while those edges move, so its depth changes by that edge's shift.", "With r²SCAN+rVV10, VASP also relaxed the states that are stable or nearly so in a larger supercell, of 120 atoms whose images lie 16.0 Å apart, and corrected them likewise. That changed their energies by +0.01 eV at +1 and −0.18 eV at −1. In that cell they and the perfect crystal were last relaxed with four k-points in place of one, which by itself changed their energies by up to 0.01 eV. The results include those changes, while the structures are the first cell's. Any other charge takes the change of the nearest one that was repeated. Counting from the valence-band top, the first cell alone gave (+1/−1) at 1.46 eV.", "The level (+1/−1) takes more than one electron at once (negative U), and there the charge 0 lies 0.45 eV higher by a hydrogen-like estimate.", "At a charge of +1, it has 4 Sb at 3.07 to 3.55 Å and 5 S at 3.48 to 3.71 Å, where S had 4 Sb at 2.53 to 3.72 Å and 3 S at 3.44 to 3.51 Å, and lies 0.3 Å off the site. At a charge of −1, it has 4 Sb at 3.07 to 3.54 Å and 5 S at 3.57 to 3.74 Å, where S had 4 Sb at 2.53 to 3.72 Å and 3 S at 3.44 to 3.51 Å, and lies 0.3 Å off the site, and one Sb atom has moved 1.1 Å away from the defect's site.", "I₂ is taken as no richer than at 1000 K and 1 bar, and all else is at 0 K. With the Fermi level less than 0.07 eV above the valence-band top its energy is below zero, so it would form until it had pushed the Fermi level back.", "The chemical potentials rest on energies at 0 K in r²SCAN+rVV10, by our DFT code, of the elements, the host and any competing phases, each relaxed within its symmetry and searched for lower magnetic states in small cells. Those phases were picked from lists of known and predicted crystals by earlier calculations and learned potentials' estimates, so one may have been missed. Unmeasured cells that seem to be only the host with a little of the guest weren't counted."], "on HSE06": ["Our DFT code then relaxed the perfect cell and three of the defect's structures in HSE06, on the same lattice but without dispersion forces. The perfect cell's atoms moved by up to 0.03 Å, which gained 0.14 eV, and the defect's structures were given the same moves beforehand. The valence-band top and the gap of 1.84 eV are HSE06's by our DFT code for the crystal's own cell, whose atoms were relaxed likewise, but on a k-mesh and with its symmetry kept. That widened the gap by 0.01 eV.", "At each structure's end our DFT code searched for a lower electronic state, with the net spin free. The atoms were held in that search, so it can miss a state that is lower only once they have moved. For the states that count it found none more than 0.03 eV lower.", "At a charge of −1 the defect was also relaxed from the structure and spin that it has in DD-RSH-CAM, which gave no clearly lower state that it holds tightly.", "With r²SCAN+rVV10, VASP also relaxed the states that are stable or nearly so in a larger supercell, of 120 atoms whose images lie 16.0 Å apart, and corrected them likewise. That changed their energies by +0.01 eV at +1 and −0.18 eV at −1. In that cell they and the perfect crystal were last relaxed with four k-points in place of one, which by itself changed their energies by up to 0.01 eV. HSE06 wasn't run in that cell, and its energies at those charges are given the same changes. Any other charge takes the change of the nearest one that was repeated.", "As the Fermi level rises through the gap, the defect's charge goes from +1 to −1. (+1/−1) lies 1.40 eV above the valence-band top and 0.44 eV below the conduction-band bottom. It takes more than one electron at once (negative U), and there the charge 0 lies 0.43 eV higher by a hydrogen-like estimate.", "Counting from the valence-band top, the study from r²SCAN+rVV10's energies, in HSE06's gap of 1.83 eV on r²SCAN's structure, has (+1/−1) at 1.37 eV.", "At a charge of +1, it has 4 Sb at 3.02 to 3.57 Å and 3 S at 3.51 to 3.59 Å, where S had 4 Sb at 2.50 to 3.76 Å and 3 S at 3.45 to 3.51 Å, and lies 0.4 Å off the site. At a charge of −1, it has 4 Sb at 3.07 to 3.56 Å and 5 S at 3.58 to 3.73 Å, where S had 4 Sb at 2.50 to 3.76 Å and 3 S at 3.45 to 3.51 Å, and lies 0.4 Å off the site, and 2 Sb atoms have moved 0.9 to 1.1 Å off their sites.", "The defect's own relaxation in HSE06 gained 0.02 eV at +1 and 0.11 eV at −1."], "on DD-RSH-CAM": ["Our DFT code then relaxed the perfect cell and three of the defect's structures in DD-RSH-CAM, on the same lattice but without dispersion forces. The perfect cell's atoms moved by up to 0.03 Å, which gained 0.10 eV, and the defect's structures were given the same moves beforehand. The valence-band top and the gap of 1.81 eV are DD-RSH-CAM's by our DFT code for the crystal's own cell, whose atoms were relaxed likewise, but on a k-mesh and with its symmetry kept. That widened the gap by 0.01 eV. DD-RSH-CAM's share of exact exchange falls from 100% at short range to 9% at long range, which is the inverse of the crystal's electronic permittivity, and is half way between at 0.4 Å.", "At each structure's end our DFT code searched for a lower electronic state, with the net spin free. The atoms were held in that search, so it can miss a state that is lower only once they have moved. For the states that count it found none more than 0.03 eV lower.", "At a charge of −1 the defect was also relaxed from the structure and spin that it has in HSE06, which gave no clearly lower state that it holds tightly.", "With r²SCAN+rVV10, VASP also relaxed the states that are stable or nearly so in a larger supercell, of 120 atoms whose images lie 16.0 Å apart, and corrected them likewise. That changed their energies by +0.01 eV at +1 and −0.18 eV at −1. In that cell they and the perfect crystal were last relaxed with four k-points in place of one, which by itself changed their energies by up to 0.01 eV. DD-RSH-CAM wasn't run in that cell, and its energies at those charges are given the same changes. Any other charge takes the change of the nearest one that was repeated.", "As the Fermi level rises through the gap, the defect's charge goes from +1 to −1. (+1/−1) lies 1.40 eV above the valence-band top and 0.41 eV below the conduction-band bottom. It takes more than one electron at once (negative U), and there the charge 0 lies 0.41 eV higher by a hydrogen-like estimate.", "Counting from the valence-band top, the study from r²SCAN+rVV10's energies, in HSE06's gap of 1.8 eV, has (+1/−1) at 1.37 eV. That puts (+1/−1) 0.46 eV below HSE06's conduction-band bottom.", "At a charge of +1, it has 4 Sb at 3.03 to 3.57 Å and 3 S at 3.51 to 3.59 Å, where S had 4 Sb at 2.50 to 3.76 Å and 3 S at 3.45 to 3.51 Å, and lies 0.4 Å off the site. At a charge of −1, it has 4 Sb at 3.08 to 3.57 Å and 5 S at 3.57 to 3.74 Å, where S had 4 Sb at 2.50 to 3.76 Å and 3 S at 3.45 to 3.51 Å, and lies 0.4 Å off the site, and one Sb atom has moved 1.1 Å away from the defect's site.", "The defect's own relaxation in DD-RSH-CAM gained 0.01 eV at +1 and 0.06 eV at −1."]}, "run_times": ["HSE06 single point, with a search for lower states, in our DFT code (60 atoms): 132 s on 8 vCPUs (AMD EPYC).", "HSE06 relaxation, with a search for lower states, in our DFT code (60 atoms): 11 s on one H100.", "HSE06 band edges of the host in our DFT code, 2 runs (20 atoms): 21 to 49 s each on 16 vCPUs (AMD EPYC, Intel Xeon).", "HSE06 relaxation of the host's own cell in our DFT code (20 atoms): 162 s on 8 vCPUs (Intel Xeon).", "HSE06 relaxation, with a search for lower states, in our DFT code, 3 runs (60 atoms): 179 to 837 s each on 8 vCPUs (AMD EPYC, Intel Xeon).", "DD-RSH-CAM single point, with a search for lower states, in our DFT code (60 atoms): 189 s on 8 vCPUs (AMD EPYC).", "DD-RSH-CAM relaxation, with a search for lower states, in our DFT code, 4 runs (60 atoms): 157 to 911 s each on 8 vCPUs (AMD EPYC, Intel Xeon).", "DD-RSH-CAM band edges of the host in our DFT code, 2 runs (20 atoms): 25 to 55 s each on 16 vCPUs (AMD EPYC, Intel Xeon).", "DD-RSH-CAM relaxation of the host's own cell in our DFT code (20 atoms): 129 s on 8 vCPUs (AMD EPYC).", "HSE06 single point of a reference in our DFT code, 2 runs (4 to 32 atoms): 17 to 44 s each on 8 vCPUs (AMD EPYC).", "r²SCAN+rVV10 single point, with a search for lower states, in our DFT code, 3 runs (60 atoms): 50 to 148 s each on 8 vCPUs (AMD EPYC, Intel Xeon).", "r²SCAN+rVV10 single point of a reference in our DFT code, 2 runs (4 to 32 atoms): 6 to 7 s each on 8 vCPUs (AMD EPYC, Intel Xeon)."]}